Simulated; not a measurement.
{"what": "The passage of one Ti atom through monolayer 1H-MoSe₂ with one Mo vacancy.", "series": ["Metals through monolayer 1H-MoSe₂ with one Mo vacancy (the metal changes)", "Ti through openings in monolayer 1H-MoSe₂ (the opening changes)", "Ti through sheets with one metal vacancy (the sheet changes)"], "method": "Plane-wave PAW DFT in our DFT code, with a smooth cutoff about 450 eV, Gaussian smearing of 0.01 eV, a dipole correction and a search for lower electronic states at each minimum and top. Structures, and every value that names no other method, are from r²SCAN+rVV10 on Γ alone, at its own lattice constant. The values of HSE06+rVV10, rev-vdW-DF2, RPBE are single points at those structures, and not their own minima or saddles. HSE06's rVV10 has our DFT code's own fitted damping. RPBE has no dispersion. Each value under energies includes the change that r²SCAN+rVV10 gave on a Γ-centred 3×3 k-mesh. The periodic cell is neutral, with one guest, and the sheet free-standing, with no substrate, metal film or field. Energies are static, with no zero-point or thermal terms, and with collinear spin and no spin–orbit coupling.", "search": "The learned potential PET-MAD-S 1.6 proposed the structures: it dropped the atom on up to ten spots of each face (or of one, where they're alike) and put it at 16 random places in the sheet, all within 2.5 Å of the defect's middle. The minima and tops given here were then relaxed in r²SCAN+rVV10, with every atom free and the cell fixed, the tops by a climbing elastic band. The atom was also dropped into the widest channel in r²SCAN+rVV10 itself. The path is the lowest over all those hops, which may be joined through copies by symmetry. Hops that looked far lower than the highest weren't climbed. No path was tried on which the atom stays behind in place of one of the sheet's, so a lower route may exist. The landings and the path were chosen on the coarser k-mesh. In choosing the deepest minimum, one more within 0.15 eV of the lowest was also compared on the finer one.", "lab_check": "The barriers are unchecked, as we found no measured one for a metal's passage through a known opening. Against related measurements, mostly on supported sheets or bulk crystals, r²SCAN+rVV10 missed two of our marks. Taking a top under the free atom's energy plus 0.3 eV as passable, it gave 4 of 5 reported outcomes (3 of them inferred with DFT's help), but not the only one that was blocked, Au at bilayer silica. For K on graphene it gave a binding 46% (0.46 eV) stronger, and a height just over 7% lower, than those on graphite, against marks of 25% and 7%. It met our marks on 6 bond lengths in graphene's holes (1.2% off on average; 4 are EXAFS fits of N-doped carbon powders) and on adatoms' sites and magnetism (5 of 6 right, but not Co's site).", "known_errors": "The search can miss a lower path or minimum. A second one, with other random starts and twice the effort, moved 5 of 58 random cases' barriers by over 0.1 eV: one down by 0.4 eV (53%), and four up by 8 to 14%. Another learned potential led DFT to a barrier over 0.1 eV lower in 2 of 27 (by 4 to 5%), and to such a deeper minimum in 1 of 28 (by 7% of its binding). Cells about twice as large moved 10 barriers by 0.05 eV on average (1.5% of their mean, but 45% of the smallest), and their binding energies by up to 7%, though the cases that depend most on the k-mesh weren't among them. In 4 cases VASP, on the same structures, differed by up to 0.02 eV in the barrier (at most 8%) and up to 0.13 eV in the binding energy (29% of that one).", "definitions": "A minimum counts if the guest has pulled none of the sheet's atoms from its place and lies within 3.3 Å of the defect's axis, or else only where no other was found. A landing is the lowest such one that an atom dropped from that side relaxed into, which can lie within the sheet, or at which the proposed paths stopped at over 2.2 Å from the middle on that side, if the way from there has the same top. A barrier is the path's top over that landing, so it leaves out the energy to get away again afterwards. The binding energy is the free atom's and the empty sheet's, less that of the deepest minimum that counts, which needn't lie on the path. A height is over the sheet's middle plane, as that lies about the atom. The solid metal is hcp Ti.", "empty_sheet": {"cell": "Mo26Se54", "unstrained_lattice_constant_A": 3.304, "faces_are_alike": true, "widest_straight_channel_radius_to_the_nuclei_A": 1.9, "cell_moment_muB": {"r²SCAN+rVV10": 4.0, "HSE06+rVV10": 4.0, "rev-vdW-DF2": 4.0, "RPBE": 4.0}, "highest_filled_and_lowest_empty_level_from_the_upper_vacuum_eV": {"r²SCAN+rVV10": [-5.33, -4.96], "HSE06+rVV10": [-5.62, -4.79]}, "about": "This is the lowest form that was found from starts near the plain cut. One whose atoms have hopped to other sites could be lower.", "largest_move_as_the_opening_relaxed_A": 0.11}, "free_atom_moment_muB": {"r²SCAN+rVV10": 4.0, "HSE06+rVV10": 2.0, "rev-vdW-DF2": 3.47, "RPBE": 3.67}, "outcome": "From above the atom relaxes as far as it does from below, so no barrier was found on the way in. What holds it back is the depth of its minimum. In r²SCAN+rVV10 the opening holds the atom 9.4 eV more tightly than the perfect sheet does, so getting away costs more than passing.", "energies": {"barrier_from_above_eV": {"r²SCAN+rVV10": 0.0}, "binding_energy_eV": {"r²SCAN+rVV10": 11.43, "HSE06+rVV10": 11.59, "rev-vdW-DF2": 11.47, "RPBE": 10.66}, "deepest_minimum_over_the_solid_metal_eV": {"r²SCAN+rVV10": -6.56}, "deepest_minimum_over_an_adatom_on_the_perfect_sheet_eV": {"r²SCAN+rVV10": -9.45, "HSE06+rVV10": -9.73, "rev-vdW-DF2": -9.3, "RPBE": -9.07}}, "agreement": {"binding_energy": "The 4 functionals span 0.93 eV (8% of r²SCAN+rVV10's value), and agree on the sign."}, "landing_from_above": {"height_A": 0.0, "nearest_neighbours_A": {"Se": [2.53, 2.53, 2.53, 2.53, 2.57, 2.57], "Mo": [3.29, 3.29]}, "guest_hirshfeld_moment_muB": 0.27, "guest_bader_charge_e": 1.58, "largest_move_of_a_sheet_atom_A": 0.13, "cell_moment_muB": {"r²SCAN+rVV10": 2.0, "HSE06+rVV10": 2.0, "rev-vdW-DF2": 2.0, "RPBE": 2.0}, "highest_filled_and_lowest_empty_level_from_the_upper_vacuum_eV": {"r²SCAN+rVV10": [-5.5, -5.2], "HSE06+rVV10": [-5.75, -5.05]}}, "structures": {"about": "Cartesian positions in Å, from r²SCAN+rVV10, of the guest and of 24 of the sheet's atoms about its way.", "cell": [[14.866, 8.583, 0.0], [-14.866, 8.583, 0.0], [0.0, 0.0, 17.0]], "empty": ["Mo 3.31 0.01 0.00", "Se 4.94 -0.96 1.66", "Se 4.94 -0.96 -1.66", "Se -3.25 1.88 1.64", "Se -3.25 1.88 -1.64", "Se 1.57 -0.91 1.59", "Se 1.57 -0.91 -1.59", "Mo -1.61 2.92 0.00", "Se 0.03 1.91 1.59", "Se 0.03 1.91 -1.59", "Se -1.64 4.80 1.67", "Se -1.64 4.80 -1.67", "Mo 1.69 2.92 0.00", "Se 3.31 1.91 1.66", "Se 3.31 1.91 -1.66", "Mo -1.68 -2.93 0.00", "Se 0.00 -3.82 1.66", "Se 0.00 -3.82 -1.66", "Mo 1.65 -2.88 0.00", "Se 3.30 -3.80 1.66", "Se 3.30 -3.80 -1.66", "Mo -3.33 -0.07 0.00", "Se -1.64 -0.98 1.59", "Se -1.64 -0.98 -1.59"], "landing_from_above": ["Ti 0.04 0.02 0.00", "Mo 3.33 0.02 0.00", "Se 4.97 -0.95 1.66", "Se 4.97 -0.95 -1.66", "Se -3.29 1.90 1.64", "Se -3.29 1.90 -1.64", "Se 1.68 -0.97 1.65", "Se 1.68 -0.97 -1.65", "Mo -1.65 2.93 0.00", "Se 0.00 1.94 1.65", "Se 0.00 1.94 -1.65", "Se -1.65 4.80 1.67", "Se -1.65 4.80 -1.67", "Mo 1.68 2.87 0.00", "Se 3.31 1.91 1.67", "Se 3.31 1.91 -1.67", "Mo -1.71 -2.91 0.00", "Se 0.00 -3.80 1.64", "Se 0.00 -3.80 -1.64", "Mo 1.71 -2.89 0.00", "Se 3.33 -3.83 1.67", "Se 3.33 -3.83 -1.67", "Mo -3.37 -0.03 0.00", "Se -1.68 -0.97 1.63", "Se -1.68 -0.97 -1.63"]}, "run_times": ["relaxation with r²SCAN+rVV10 in our DFT code (3 atoms): 7 s on 8 vCPUs (AMD EPYC).", "starting structures, relaxed by the learned potential PET-MAD-S 1.6 (80 atoms): 45 s on 4 vCPUs (AMD EPYC).", "r²SCAN+rVV10 relaxations in our DFT code, with searches for lower electronic states, 25 runs (80 to 81 atoms): 198 to 3,688 s each on 16 vCPUs (AMD EPYC, Intel Xeon).", "a search for resting places and paths, by the learned potential PET-MAD-S 1.6 (81 atoms): 279 s on 8 vCPUs (AMD EPYC).", "single points in our DFT code, with searches for lower electronic states, by r²SCAN+rVV10, rev-vdW-DF2, RPBE, 4 runs (1 to 81 atoms): 459 to 2,363 s each on 16 vCPUs (AMD EPYC, Intel Xeon).", "HSE06+rVV10 single point in our DFT code, started from r²SCAN+rVV10's, with searches for lower electronic states, 2 runs (80 to 81 atoms): 64 to 81 s each on one H200.", "HSE06+rVV10 single point in our DFT code, started from r²SCAN+rVV10's, with searches for lower electronic states (1 atoms): 15 s on one H100.", "r²SCAN+rVV10 single points of the free atom in our DFT code, from 2 starts of its spin, with searches for lower electronic states (1 atoms): 104 s on 8 vCPUs (AMD EPYC).", "rev-vdW-DF2 single points of the free atom in our DFT code, from 2 starts of its spin, with searches for lower electronic states (1 atoms): 72 s on 8 vCPUs (AMD EPYC).", "RPBE single points of the free atom in our DFT code, from 2 starts of its spin, with searches for lower electronic states (1 atoms): 42 s on 8 vCPUs (AMD EPYC).", "HSE06+rVV10 single points of the free atom in our DFT code, from 2 starts of its spin, with searches for lower electronic states (1 atoms): 213 s on 8 vCPUs (AMD EPYC).", "r²SCAN+rVV10 relaxation of the solid metal in our DFT code (2 atoms): 10 s on 8 vCPUs (AMD EPYC)."]}